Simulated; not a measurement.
{"formula": "SrCuAlTe3", "space_group": "P2_1/m", "property": "refractive index and optical absorption", "method": {"name": "r²SCAN+rVV10 by independent particles, moved to HSE06's gap, without excitons, local fields, phonons or spin–orbit coupling", "program": "dft", "known_error": "In our tests on 54 crystals with direct gaps over 1.2 eV, it missed the refractive index measured below the gap by 3% on average, while Abbe numbers were about a quarter too high, and absorption near the edge was often only half the measured."}, "notes": ["If p, d or f levels of Te form a band edge, spin–orbit coupling mixes them, which can brighten a weak or forbidden transition, though not one that parity forbids, and can shrink the spread between polarisations.", "The onsets share the error of HSE06's gap. In our tests on 80 compounds of Cu or Ag, HSE06 missed the measured gap by 0.35 eV on average, and was usually too narrow.", "Coordinates of k are in the reciprocal axes of the conventional cell.", "The remaining notes are on the crystal's structure and ground state.", "r²SCAN+rVV10 puts Cu's and Ag's filled d levels too high, so such a compound's gap is typically 0.6 to 1.1 eV too narrow, and can close."], "caution": "Some of these results are doubtful; see the notes after them.", "structure": {"cell": {"a": 8.704, "b": 4.194, "c": 9.283, "beta": 104.35}, "sites": [["Sr", "2e", 0.1834, 0.25, 0.2542], ["Cu", "2e", 0.061, 0.25, 0.5691], ["Al", "2e", 0.6647, 0.25, 0.1498], ["Te", "2e", 0.1201, 0.25, 0.8664], ["Te", "2e", 0.5583, 0.25, 0.8473], ["Te", "2e", 0.7553, 0.25, 0.4566]], "relaxed_in": "r²SCAN+rVV10", "starting_structure": "a calculated one from the Open Quantum Materials Database"}, "values": {"refractive_index_at_long_wavelengths": 3.03, "electronic_permittivity": 9.16, "refractive_index_at_589_nm": 3.42, "refractive_index_at_589_nm_by_polarisation": {"at 22° from a": 3.18, "along b": 3.36, "at 37° from c": 3.71}, "birefringence_at_long_wavelengths": 0.246, "birefringence_at_589_nm": 0.532, "abbe_number": null, "onset_of_direct_absorption_at_1_per_μm_eV": 0.98, "onset_above_band_gap_eV": 0.08, "onset_of_direct_absorption_at_10_per_μm_eV": 2.43, "direct_absorption_at_589_nm_per_μm": 4.9, "efficiency_of_an_ideal_solar_cell_0.5_μm_thick_by_direct_absorption_percent": 23.0}, "ground_state": {"method": "r²SCAN+rVV10", "program": "dft", "energy_above_hull_meV_per_atom": 93, "magnetic_order": "none"}, "notes_on_the_results": {"notes": ["Every transition is moved up by 0.45 eV, which makes the least direct gap 0.98 eV, as in HSE06. The band gap in HSE06 is 0.90 eV, and without phonons nothing is absorbed between the two.", "The transition across r²SCAN+rVV10's least direct gap, at the zone-boundary point k = (0, 0, 0.5), is weak: its Kane energy 2|p|²/m is 0.67 eV, as a mean over polarisations. The first transition at that point whose mean Kane energy is 1 eV or more lies 1.76 eV higher.", "Some polarisation reaches 1 per μm at 0.98 eV, and at 1.79 eV all of them do, a spread of 0.81 eV. The first polarisation lies along b and the last along b, 0° apart. In between, the strongest absorption falls back to 0.90 per μm, at 1.48 eV.", "Up to 8 eV, the mean ε₂, smoothed by 0.1 eV, has peaks of 1.1 at 1.1 eV and 16 at 5.0 eV.", "Light of 589 nm lies above the direct gap, so the index there is the real part of a complex one, which we haven't tested and which can change fast with the wavelength. The mean index rises by 0.2178 from 656 to 486 nm, for an Abbe number of 11.1, which doesn't count, since the crystal absorbs at or near those wavelengths.", "Sunlight (AM1.5G) offers 52.1 mA/cm² above the band gap of 0.90 eV, of which a film 500 nm thick on a mirror, with no reflection at its front, absorbs 40.8 by direct transitions. With only the radiative loss of a perfect absorber with that gap, a film's efficiency would be 23.0%.", "Spin–orbit coupling, which is left out, narrows the least direct gap by 0.06 eV, and may move the onsets by as much."]}, "run_times": {"this_property": ["HSE06 single point with band energies (12 atoms, 48 k-points, bands at 6 k-points): 28 s on 16 vCPUs (AMD EPYC).", "HSE06 single point (12 atoms, 48 k-points): 23 s on 16 vCPUs (AMD EPYC).", "r²SCAN+rVV10 single point with independent-particle optics (12 atoms, 100 k-points, 50-point k-mesh for the optics, 149 bands, k·p interpolation between the k-points): 30 s on 16 vCPUs (AMD EPYC).", "r²SCAN+rVV10 single point with independent-particle optics (12 atoms, 100 k-points, 1 k-point for the optics, 29 empty bands): 19 s on 16 vCPUs (AMD EPYC).", "Together these used 27 vCPU-minutes."]}}